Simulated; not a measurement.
{"material": "ZnO with Na on 16.7% of the cation sites and Y on 16.7% of the cation sites, stress-free", "series": ["ZnO with 8 Na on cation sites and 8 X on cation sites, in a cell of 48 formula units, stress-free: the element X changes", "ZnO with n Na on cation sites and n Y on cation sites, in a cell of 48 formula units, stress-free: the number n changes"], "method": "Plane-wave PAW DFT in our DFT code, with static nuclei, in a neutral periodic cell of 48 formula units, Zn32Na8Y8O48. Structures were searched with the learned potential PET-MAD, which also proposed the steps, and relaxed on r²SCAN+rVV10's forces at the k-point (¼, ¼, ¼). Values in r²SCAN, PBEsol and LDA are each relaxed again in that functional, on its own lattice, and HSE06's are single points on the r²SCAN+rVV10 structures. Energies, gaps and charges are taken on four k-points that include Γ, after a search for lower electronic states, which also tries spin in the main method, and in the others if the gap is narrow. A gap is between the last filled and the first empty level there, a defect's included. The smooth cutoff is centred at 570 eV, or 510 eV in HSE06. The cell's size and c/a are free, and it keeps its hexagonal shape. The cations are in one fixed quasi-random arrangement. Coordinations are Hoppe's effective ones, with their weighted bond lengths. The dopants' and vacancies' sites aren't searched again in the reversed state, so it can differ in energy. Uniform reversal is a climbing elastic band on which the columns of atoms along c are held in step. The atoms are otherwise free. A barrier is its top over the starting state. That top wasn't tested for a second unstable direction, so a lower way may lie beside it. The polarisation is half the charge that a reversal moves along c, by Berry phases. Those phases, and the images' and the reversed state's energies, are at (¼, ¼, ¼). The steepest slope is the field along c at which the band's own path would run downhill throughout. Nothing is relaxed in a field, so it only estimates the intrinsic coercive field. Real films switch by nuclei and moving walls, at lower fields. The free path holds no atoms, and its barrier depends on the cell's size. It was searched with PET-MAD, on which its way between the saddles rests. The other methods have only the saddle that is highest in the main one.", "known_errors": ["The checks against measurements give mean differences, for r²SCAN+rVV10 unless another method is named. Our marks were set beforehand. A value's is in brackets, and changes between compositions or stresses have to be within 50% of their size, with 80% going the right way.", "The polarisation, against the remanent one of AlScN, AlBN, AlYN, AlGdN, GaScN and ZnMgO films: 7% off on 15 values (mark 10%); the changes are 37% off; 6 of 6 go the right way. This met our marks.", "The steepest slope of a uniform reversal's energy against its polarisation, in stress-free cells, against alloy films' coercive fields: 4.0 times as large on 9 values (mark 50%). This missed our marks. In clamped AlScN it's 6 times. Films switch by nuclei and moving walls.", "That slope's relative changes, against those of coercive fields: the changes are 39% off; 12 of 14 go the right way. This met our marks.", "Barriers have no measured values. Other dopants weren't checked, nor the effects of vacancies.", "VASP's r²SCAN+rVV10 differs by 1% on 6 barriers (of 228 meV per formula unit on average).", "In undoped crystals, on 24 barriers (of 409 meV per formula unit on average), the differences from the RPA are 3% for r²SCAN+rVV10, 4% for r²SCAN, 8% for PBEsol, 4% for LDA and 2% for HSE06.", "The free path is searched twice, the second time harder, and the lower sound one is kept. ", "Our DFT code warns that the Berry phases' mesh is coarse, but 2×2×4 k-points changed 7 polarisations by 0.2% at most.", "Another quasi-random arrangement of the dopants changed 12 uniform barriers by 4% on average, and 19 meV per formula unit at most."], "starting_state": {"r²SCAN+rVV10": {"a_A": 3.389, "c_A": 5.145, "c_over_a": 1.518, "mean_u": 0.4009, "least_and_most_buckling_of_a_column_A": [0.25, 0.67], "volume_per_cation_site_A3": 25.58, "by_element": {"Zn": {"coordination": 3.9, "bond_A": 1.976, "bader_charge_e": 1.26}, "Na": {"coordination": 4.0, "bond_A": 2.237, "bader_charge_e": 0.85}, "Y": {"coordination": 4.5, "bond_A": 2.188, "bader_charge_e": 2.16}, "O": {"coordination": 3.7, "bond_A": 2.027, "bader_charge_e": -1.34}}}, "gap_eV": {"r²SCAN+rVV10": 1.47, "HSE06": 2.67}}, "uniform_reversal": {"by the layered hexagonal structure": {"motion": "Each buckled layer flattens, and buckles the other way.", "barrier_meV_per_formula_unit": {"r²SCAN+rVV10": 36.3, "r²SCAN": 44.3, "PBEsol": 44.9, "LDA": 42.6, "HSE06": 51.7}, "polarisation_uC_per_cm2": {"r²SCAN+rVV10": 64.1, "r²SCAN": 64.6, "PBEsol": 65.4, "LDA": 66.9}, "steepest_slope_as_a_field_there_and_back_MV_per_cm": {"r²SCAN+rVV10": [8.5, 7.1], "r²SCAN": [9.5, 8.2], "PBEsol": [9.4, 8.5], "LDA": [9.7, 8.4]}, "reversed_state's_energy_meV_per_formula_unit": {"r²SCAN+rVV10": -7.1, "r²SCAN": -7.6, "PBEsol": -8.1, "LDA": -8.2}, "r²SCAN+rVV10": {"anions'_mean_travel_against_the_cations_A": 1.014, "effective_charge_of_an_anion_over_that_travel_e": -2.02, "images": {"charge_switched_uC_per_cm2": [0.0, 3.6, 8.2, 15.2, 24.6, 35.7, 48.0, 75.3, 95.1, 108.3, 117.5, 123.5, 128.3], "energy_meV_per_formula_unit": [0.0, 2.7, 8.9, 18.0, 28.1, 34.5, 36.4, 30.9, 21.9, 12.1, 2.5, -4.2, -7.1], "largest_force_left_eV_per_A": 0.06}}, "top": {"r²SCAN+rVV10": {"a_A": 3.53, "c_A": 4.605, "c_over_a": 1.304, "mean_u": 0.4768, "least_and_most_buckling_of_a_column_A": [0.03, 0.14], "volume_per_cation_site_A3": 24.85, "by_element": {"Zn": {"coordination": 4.0, "bond_A": 2.011, "bader_charge_e": 1.28}, "Na": {"coordination": 4.6, "bond_A": 2.27, "bader_charge_e": 0.85}, "Y": {"coordination": 4.9, "bond_A": 2.203, "bader_charge_e": 2.16}, "O": {"coordination": 4.0, "bond_A": 2.068, "bader_charge_e": -1.35}}}, "gap_eV": {"r²SCAN+rVV10": 1.79, "HSE06": 2.95}}}}, "lowest_free_path_found": {"search": "PET-MAD relaxed 10 paths, towards 1 reversed state. The one that was kept, by its r²SCAN+rVV10 top, began as the route by the layered hexagonal structure, taken by single columns. It has 13 high summits in PET-MAD, of which r²SCAN+rVV10 refined 1.", "barrier_meV_per_formula_unit": {"r²SCAN+rVV10": 21.3, "r²SCAN": 21.1, "PBEsol": 20.3, "LDA": 22.2, "HSE06": 20.7}, "r²SCAN+rVV10": {"barrier_eV_per_cell": 1.02, "barrier_over_the_lowest_uniform_one": 0.59, "columns_at_the_top": {"under a fifth of the way": 9, "on their way": 6, "over four fifths of the way": 9}}, "top": {"r²SCAN+rVV10": {"a_A": 3.465, "c_A": 4.927, "c_over_a": 1.422, "mean_u": 0.504, "least_and_most_buckling_of_a_column_A": [-0.6, 0.48], "volume_per_cation_site_A3": 25.61, "by_element": {"Zn": {"coordination": 3.8, "bond_A": 1.98, "bader_charge_e": 1.27}, "Na": {"coordination": 4.2, "bond_A": 2.265, "bader_charge_e": 0.85}, "Y": {"coordination": 4.6, "bond_A": 2.192, "bader_charge_e": 2.16}, "O": {"coordination": 3.7, "bond_A": 2.034, "bader_charge_e": -1.35}}}, "gap_eV": {"r²SCAN+rVV10": 1.54, "HSE06": 2.76}}}, "changes": {"from": "ZnO, stress-free", "the barrier to uniform reversal by the layered hexagonal structure, in meV per formula unit": {"r²SCAN+rVV10": -71.3, "r²SCAN": -74.5, "PBEsol": -76.8, "LDA": -81.8, "HSE06": -79.5, "methods_agree_on_the_sign": "yes"}, "the barrier on the lowest free path found, in meV per formula unit": {"r²SCAN+rVV10": -45.6, "r²SCAN": -40.8, "PBEsol": -39.5, "LDA": -45.0, "HSE06": -35.0, "methods_agree_on_the_sign": "yes"}, "the polarisation that reverses by the layered hexagonal structure, in μC/cm²": {"r²SCAN+rVV10": -21.3, "r²SCAN": -20.3, "PBEsol": -20.2, "LDA": -21.4, "methods_agree_on_the_sign": "yes"}}, "r²SCAN+rVV10_structure_at_the_top_by_the_layered_hexagonal_structure": {"cell_A": [[10.591, 0.0, 0.0], [0.0, 12.229, 0.0], [0.0, 0.0, 9.209]], "fractional_positions": {"Zn": "0.9792 0.0135 0.9881; 0.1497 0.2434 0.9911; 0.9833 0.1640 0.2394; 0.9783 0.0004 0.4745; 0.1380 0.2517 0.4714; 0.9850 0.1640 0.7245; 0.1525 0.4043 0.7306; 0.0155 0.6811 0.2253; 0.1614 0.9670 0.2269; 0.9895 0.5096 0.4922; 0.0113 0.6848 0.7324; 0.1546 0.9502 0.7363; 0.3298 0.1840 0.2395; 0.5173 0.4016 0.2379; 0.5154 0.2437 0.4951; 0.3357 0.4750 0.9785; 0.5112 0.7338 0.9532; 0.4775 0.9171 0.2490; 0.5161 0.7403 0.5060; 0.4728 0.9066 0.7164; 0.8223 0.2350 0.9728; 0.6605 0.1425 0.2294; 0.6546 0.9826 0.4844; 0.8161 0.2367 0.4964; 0.6648 0.1419 0.7359; 0.8338 0.4052 0.7355; 0.6663 0.5042 0.9580; 0.8216 0.9259 0.2106; 0.6788 0.5060 0.5096; 0.8455 0.7626 0.4915; 0.6943 0.6765 0.7377; 0.8212 0.9248 0.7546", "Na": "0.1528 0.4082 0.2229; 0.3285 0.0216 0.9831; 0.3312 0.0290 0.4837; 0.3163 0.1793 0.7245; 0.5201 0.4185 0.7241; 0.3474 0.6426 0.7284; 0.6247 0.9716 0.9806; 0.8613 0.7644 0.9709", "Y": "0.0015 0.5088 0.9658; 0.2161 0.7832 0.9689; 0.1834 0.7669 0.4827; 0.5040 0.2506 0.9628; 0.3593 0.6450 0.2239; 0.3319 0.4437 0.4827; 0.8248 0.4053 0.2373; 0.6906 0.6781 0.2221", "O": "0.9819 0.0072 0.2234; 0.1476 0.2291 0.2333; 0.9780 0.1643 0.4728; 0.1308 0.4172 0.4634; 0.9849 0.0025 0.7114; 0.1300 0.2531 0.7017; 0.9893 0.1742 0.9637; 0.1666 0.4097 0.9695; 0.9761 0.5235 0.2094; 0.1864 0.7423 0.2174; 0.0057 0.6707 0.4786; 0.1448 0.9328 0.4438; 0.9927 0.5048 0.7250; 0.1717 0.7730 0.7182; 0.0411 0.6777 0.9552; 0.1412 0.9430 0.9883; 0.3360 0.0188 0.2265; 0.5120 0.2432 0.2203; 0.3320 0.2440 0.4548; 0.5388 0.4094 0.4674; 0.3219 0.9953 0.7139; 0.5185 0.2367 0.7247; 0.3177 0.1979 0.9835; 0.5100 0.4256 0.9732; 0.3499 0.4697 0.2260; 0.5135 0.7584 0.2174; 0.3515 0.6485 0.4663; 0.4917 0.8967 0.4779; 0.3179 0.4662 0.7108; 0.5274 0.7432 0.7203; 0.3507 0.6364 0.9802; 0.4207 0.8649 0.9622; 0.6475 0.9844 0.2315; 0.8178 0.2318 0.2187; 0.6626 0.1509 0.4685; 0.8335 0.4124 0.4742; 0.6498 0.9839 0.7119; 0.8186 0.2460 0.7221; 0.6711 0.1522 0.9726; 0.8247 0.4062 0.9728; 0.6596 0.5021 0.2126; 0.8638 0.7654 0.2234; 0.6856 0.6649 0.4686; 0.8225 0.9164 0.4616; 0.6982 0.5146 0.7297; 0.8487 0.7608 0.7147; 0.6770 0.6644 0.9761; 0.8266 0.9347 0.9735"}}, "run_times": ["one route's r²SCAN+rVV10 relaxations and elastic bands in our DFT code, with starts and steps from PET-MAD (96 atoms): 751 s on 8 vCPUs (AMD EPYC 9755).", "a search for paths with PET-MAD, and its r²SCAN+rVV10 saddles in our DFT code, 2 runs (96 atoms): 2,438 to 5,466 s each on 16 vCPUs (AMD EPYC 9755, Intel Xeon 6975P-C).", "r²SCAN+rVV10 single points in our DFT code, with a search for lower electronic states and Bader charges (96 atoms): 1,223 s on 8 vCPUs (AMD EPYC 9755).", "the phases, bands and saddle relaxed again in r²SCAN, in our DFT code, with steps from PET-MAD (96 atoms): 781 s on 8 vCPUs (AMD EPYC 9755).", "r²SCAN single points in our DFT code, with a search for lower electronic states (96 atoms): 479 s on 8 vCPUs (AMD EPYC 9755).", "the phases, bands and saddle relaxed again in PBEsol, in our DFT code, with steps from PET-MAD (96 atoms): 568 s on 8 vCPUs (AMD EPYC 9755).", "PBEsol single points in our DFT code, with a search for lower electronic states (96 atoms): 108 s on 8 vCPUs (AMD EPYC 9755).", "the phases, bands and saddle relaxed again in LDA, in our DFT code, with steps from PET-MAD (96 atoms): 591 s on 8 vCPUs (AMD EPYC 9755).", "LDA single points in our DFT code, with a search for lower electronic states (96 atoms): 104 s on 8 vCPUs (AMD EPYC 9755).", "HSE06 single points in our DFT code, with a search for lower electronic states (96 atoms): 48 s on one H100.", "r²SCAN+rVV10 single points in our DFT code, with a search for lower electronic states and Berry phases (96 atoms): 775 s on 8 vCPUs (AMD EPYC 9755).", "r²SCAN single points in our DFT code, with a search for lower electronic states and Berry phases (96 atoms): 606 s on 8 vCPUs (AMD EPYC 9755).", "PBEsol single points in our DFT code, with a search for lower electronic states and Berry phases (96 atoms): 201 s on 8 vCPUs (AMD EPYC 9755).", "LDA single points in our DFT code, with a search for lower electronic states and Berry phases (96 atoms): 186 s on 8 vCPUs (AMD EPYC 9755)."]}